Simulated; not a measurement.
{"material": "amorphous Zn₀.₉Y₀.₁O₁.₀₅ on InAlAs₂", "family": "amorphous insulators on silicon, germanium and other cubic channels", "design": {"channel": "InAlAs2", "host": "Zn", "guest": "Y", "share": 0.1, "nitrogen": 0}, "what": "one periodic stack of amorphous Zn₀.₉Y₀.₁O₁.₀₅ and InAlAs₂(001), with two interfaces", "formula": "Al24In24Y10Zn85As40O112", "method": "A stack is periodic, with two abrupt interfaces on InAlAs₂(001), and has no native oxide, interlayer, hydrogen or fixed charge. Both of the channel's faces end in Al and In. The insulator has just enough extra anions to take the electrons of the faces' cut bonds. The channel is an unstrained, ordered cell of eight atoms, and not a random alloy. The insulator was melted and quenched between the faces by the learned potential PET-MAD, with every mass set to 25 u, under restraints that keep the channel whole, its back bonds free of anions, the anions apart and the film unpolarised. Then r²SCAN relaxed it for up to about eight steps at one k-point, with the channel's inner planes held, and lined up the two sides by the potentials at their atoms. The insulator's edges are medians over 6 cells of the glass alone, which PET-MAD quenched and r²SCAN relaxed. They are from PBE0 with 1/ε∞ of exact exchange, in one snapshot of PET-MAD's zero-point and 300 K vibrations. The channel's edges are HSE06's at r²SCAN's lattice, with the valence edge raised as spin–orbit coupling raises r²SCAN's. The code is our DFT code, but for the channel's lattice and spin–orbit shift and the glass's ε∞, which are VASP's.", "check_against_measurements": {"summary": "This method failed its check, against internal photoemission from one group on 12 channels and photoemission from seven groups on silicon. Between channels, a change in the insulator's conduction edge over the channel's valence edge was 0.68 eV off (root mean square), where 0.5 was allowed and predicting no change gives 0.70. A change of insulator was 0.69 eV off for electrons, against 0.64, and 0.87 for holes, against 0.92. Without silica, both were about twice as far off as predicting no change. Against internal photoemission, the conduction edges of insulators other than silica lay 0.5 eV too low on silicon, on average, and 0.5 eV too high on germanium. Barriers for holes were 0.7 eV too high on average, and Al₂O₃'s and HfO₂'s on silicon 0.9 to 2.3 eV too high. Nine of the alloy channels weren't compared, SiGe among them. The channel's gap, which the barrier for electrons subtracts, is unchecked, as are the density, the permittivity and the bonds.", "properties": {}}, "caveats": ["The potential feels no long-range field, and it sets where the ions near the interface end up, and so the interface's dipole. Melting eight pairs again in r²SCAN moved their mean barriers by up to 0.7 eV, and the standard errors leave that out.", "A stack has a gap if r²SCAN gives it over 0.3 eV at its one k-point. The others are averaged in, and the mean is unsound if they are the majority.", "By our own rule, a cell is partly crystallised if its cations' strongest Bragg peak is over half a perfect crystal's. Glassy ones have 0.15 to 0.4 of it, and some lie between.", "The hybrid's gaps of these glasses can miss those of real films by about 2 eV either way. Silica's is 9.9 eV against a measured 8.9 (Afanas'ev and Stesmans, 2000)."], "this_stack": {"electron_barrier_ev": -0.393, "hole_barrier_ev": 2.245, "r2scan_gap_at_one_k_point_ev": 0.952}, "mean_of_all_stacks": {"electron_barrier_ev": -0.605, "hole_barrier_ev": 2.457, "percent_with_a_gap": 90.0}, "partly_crystallised": false, "strongest_bragg_peak_of_the_cations": 0.155, "mean_atom_of_the_channel_faces": {"bonds_to_insulator_anions": 2.25, "bonds_to_insulator_cations": 0.438, "bonds_along_the_face": 0.0, "share_with_under_four_bonds": 0.0}, "largest_force_left_ev_angstrom": 0.048, "quench_ps": 15.0, "structure_from_learned_potential": {"lattice_angstrom": [[11.771, 0.0, 0.0], [0.0, 11.771, 0.0], [0.0, 0.0, 36.087]], "sites_fractional": [["Al", 0.0032, 0.0186, 0.4108], ["In", 0.2242, 0.2263, 0.408], ["Al", 0.0164, 0.5268, 0.4197], ["In", 0.242, 0.7425, 0.4027], ["Al", 0.5247, 0.0328, 0.403], ["In", 0.7432, 0.2566, 0.4061], ["Al", 0.5582, 0.4671, 0.4265], ["In", 0.7243, 0.7284, 0.4059], ["As", 0.1055, 0.3811, 0.3737], ["As", 0.3831, 0.1347, 0.3646], ["As", 0.1009, 0.8761, 0.3683], ["As", 0.3935, 0.6174, 0.3717], ["As", 0.6083, 0.3791, 0.3652], ["As", 0.8901, 0.1337, 0.3674], ["As", 0.6085, 0.8734, 0.3663], ["As", 0.8929, 0.6276, 0.371], ["Al", 0.003, 0.2556, 0.3271], ["In", 0.2482, 0.9978, 0.327], ["Al", 0.9969, 0.7487, 0.3261], ["In", 0.2509, 0.5017, 0.3295], ["Al", 0.4993, 0.253, 0.3247], ["In", 0.7518, 0.0004, 0.3278], ["Al", 0.4933, 0.7459, 0.3271], ["In", 0.7539, 0.5025, 0.3277], ["As", 0.1142, 0.125, 0.2854], ["As", 0.3858, 0.375, 0.2854], ["As", 0.1142, 0.625, 0.2854], ["As", 0.3858, 0.875, 0.2854], ["As", 0.6142, 0.125, 0.2854], ["As", 0.8858, 0.375, 0.2854], ["As", 0.6142, 0.625, 0.2854], ["As", 0.8858, 0.875, 0.2854], ["Al", 0.0, 0.0, 0.2446], ["In", 0.25, 0.25, 0.2446], ["Al", 0.0, 0.5, 0.2446], ["In", 0.25, 0.75, 0.2446], ["Al", 0.5, 0.0, 0.2446], ["In", 0.75, 0.25, 0.2446], ["Al", 0.5, 0.5, 0.2446], ["In", 0.75, 0.75, 0.2446], ["As", 0.1142, 0.375, 0.2039], ["As", 0.3858, 0.125, 0.2039], ["As", 0.1142, 0.875, 0.2039], ["As", 0.3858, 0.625, 0.2039], ["As", 0.6142, 0.375, 0.2039], ["As", 0.8858, 0.125, 0.2039], ["As", 0.6142, 0.875, 0.2039], ["As", 0.8858, 0.625, 0.2039], ["Al", 0.0, 0.25, 0.1631], ["In", 0.25, 0.0, 0.1631], ["Al", 0.0, 0.75, 0.1631], ["In", 0.25, 0.5, 0.1631], ["Al", 0.5, 0.25, 0.1631], ["In", 0.75, 0.0, 0.1631], ["Al", 0.5, 0.75, 0.1631], ["In", 0.75, 0.5, 0.1631], ["As", 0.1142, 0.125, 0.1223], ["As", 0.3858, 0.375, 0.1223], ["As", 0.1142, 0.625, 0.1223], ["As", 0.3858, 0.875, 0.1223], ["As", 0.6142, 0.125, 0.1223], ["As", 0.8858, 0.375, 0.1223], ["As", 0.6142, 0.625, 0.1223], ["As", 0.8858, 0.875, 0.1223], ["Al", 0.0107, 0.9913, 0.0834], ["In", 0.2499, 0.2518, 0.0794], ["Al", 0.008, 0.4981, 0.0813], ["In", 0.2517, 0.7466, 0.0799], ["Al", 0.5004, 0.0041, 0.08], ["In", 0.7514, 0.2457, 0.0826], ["Al", 0.4936, 0.5062, 0.0815], ["In", 0.7458, 0.7519, 0.0809], ["As", 0.1234, 0.3838, 0.0377], ["As", 0.391, 0.1333, 0.0351], ["As", 0.1076, 0.8652, 0.0402], ["As", 0.3791, 0.6172, 0.0369], ["As", 0.6053, 0.3722, 0.0444], ["As", 0.9019, 0.1239, 0.0468], ["As", 0.6146, 0.8822, 0.0379], ["As", 0.8905, 0.626, 0.0423], ["Al", 0.9967, 0.2543, 0.003], ["In", 0.2572, 0.9842, 0.0041], ["Al", 0.958, 0.7524, 0.9911], ["In", 0.2458, 0.4934, 0.9835], ["Al", 0.4817, 0.2905, 0.9954], ["In", 0.7783, 0.0011, 0.0052], ["Al", 0.479, 0.765, 0.9997], ["In", 0.7773, 0.4639, 0.012], ["Y", 0.2652, 0.8423, 0.7624], ["O", 0.8031, 0.9511, 0.6869], ["Zn", 0.813, 0.975, 0.7433], ["Zn", 0.7627, 0.0422, 0.451], ["O", 0.1419, 0.7376, 0.7935], ["O", 0.9075, 0.7548, 0.8196], ["O", 0.1091, 0.4592, 0.9459], ["Zn", 0.0022, 0.475, 0.5022], ["O", 0.3015, 0.6297, 0.9446], ["O", 0.6456, 0.1056, 0.4173], ["Zn", 0.1309, 0.5767, 0.7772], ["O", 0.7343, 0.359, 0.6123], ["O", 0.3526, 0.7984, 0.8851], ["O", 0.9079, 0.5293, 0.6127], ["O", 0.0574, 0.3248, 0.4897], ["Zn", 0.832, 0.86, 0.5841], ["O", 0.9219, 0.1046, 0.5266], ["Zn", 0.7636, 0.0498, 0.5329], ["Zn", 0.0654, 0.7416, 0.8434], ["Zn", 0.3246, 0.7501, 0.5944], ["Zn", 0.4633, 0.7832, 0.8402], ["Zn", 0.8907, 0.5867, 0.8269], ["O", 0.5593, 0.7079, 0.9631], ["O", 0.7389, 0.7745, 0.4628], ["Zn", 0.7898, 0.4395, 0.6549], ["Zn", 0.7004, 0.6374, 0.9564], ["O", 0.8712, 0.3986, 0.9055], ["Zn", 0.6289, 0.6477, 0.6944], ["Zn", 0.1738, 0.1495, 0.6413], ["O", 0.5319, 0.1338, 0.7278], ["O", 0.7005, 0.18, 0.8933], ["O", 0.7318, 0.7871, 0.6199], ["O", 0.9591, 0.887, 0.7377], ["Zn", 0.8151, 0.0669, 0.886], ["Zn", 0.4327, 0.5484, 0.7665], ["Zn", 0.3046, 0.5449, 0.4565], ["O", 0.4605, 0.6571, 0.5906], ["O", 0.2448, 0.8074, 0.5492], ["Zn", 0.1782, 0.2306, 0.5022], ["Zn", 0.3898, 0.1498, 0.8895], ["O", 0.2006, 0.9513, 0.9479], ["O", 0.7691, 0.2115, 0.6759], ["Zn", 0.8682, 0.8227, 0.4884], ["Zn", 0.5578, 0.9755, 0.7396], ["O", 0.6516, 0.5401, 0.5126], ["Zn", 0.665, 0.9845, 0.8176], ["Zn", 0.5751, 0.4021, 0.6206], ["Zn", 0.8239, 0.6568, 0.6324], ["O", 0.8508, 0.4396, 0.7046], ["O", 0.3839, 0.9637, 0.5111], ["O", 0.8799, 0.3092, 0.8141], ["Zn", 0.7134, 0.495, 0.8874], ["Y", 0.7612, 0.2887, 0.9424], ["O", 0.2923, 0.2046, 0.461], ["Zn", 0.501, 0.0564, 0.4878], ["Zn", 0.2135, 0.5023, 0.5356], ["Y", 0.9735, 0.5729, 0.9237], ["O", 0.82, 0.0368, 0.829], ["Zn", 0.6214, 0.658, 0.4776], ["O", 0.5543, 0.1193, 0.817], ["Zn", 0.0871, 0.3525, 0.6046], ["Zn", 0.2538, 0.5285, 0.6279], ["O", 0.0244, 0.8334, 0.4997], ["O", 0.9912, 0.6056, 0.7475], ["O", 0.1938, 0.6874, 0.6256], ["O", 0.6086, 0.0566, 0.6404], ["O", 0.5723, 0.26, 0.9577], ["Zn", 0.7731, 0.4722, 0.4838], ["O", 0.2353, 0.2945, 0.6228], ["O", 0.6574, 0.0101, 0.4919], ["Zn", 0.4837, 0.3724, 0.9253], ["O", 0.0957, 0.8894, 0.8622], ["O", 0.6671, 0.3865, 0.4492], ["Zn", 0.8894, 0.1489, 0.7958], ["Zn", 0.6548, 0.2542, 0.4821], ["Zn", 0.2136, 0.77, 0.9611], ["Zn", 0.0445, 0.6241, 0.6047], ["Zn", 0.3576, 0.7849, 0.507], ["Y", 0.6451, 0.7147, 0.7796], ["Zn", 0.6005, 0.1805, 0.6801], ["O", 0.1916, 0.0028, 0.7446], ["Zn", 0.2516, 0.9137, 0.856], ["Zn", 0.1561, 0.1356, 0.7777], ["Y", 0.7675, 0.168, 0.6148], ["Zn", 0.2982, 0.3387, 0.762], ["O", 0.1195, 0.2932, 0.7595], ["O", 0.4038, 0.1429, 0.5778], ["O", 0.9191, 0.513, 0.4555], ["O", 0.1524, 0.4933, 0.5872], ["O", 0.0641, 0.1906, 0.9644], ["Zn", 0.4228, 0.7636, 0.7005], ["Zn", 0.9147, 0.253, 0.4998], ["Zn", 0.0756, 0.0452, 0.9336], ["Zn", 0.9288, 0.3259, 0.8636], ["Zn", 0.8534, 0.407, 0.5771], ["O", 0.9058, 0.8923, 0.9821], ["Zn", 0.391, 0.0708, 0.8153], ["O", 0.0869, 0.6069, 0.5196], ["Zn", 0.602, 0.2335, 0.8546], ["Zn", 0.1292, 0.7365, 0.6731], ["Zn", 0.1467, 0.4696, 0.8589], ["O", 0.1477, 0.595, 0.4358], ["O", 0.6773, 0.9119, 0.7658], ["Zn", 0.0163, 0.0046, 0.4963], ["Zn", 0.7895, 0.285, 0.7243], ["O", 0.2915, 0.2785, 0.7093], ["O", 0.8628, 0.4005, 0.5246], ["O", 0.5142, 0.2208, 0.5023], ["Zn", 0.0241, 0.9254, 0.6191], ["O", 0.6301, 0.8231, 0.8341], ["Zn", 0.368, 0.9102, 0.9268], ["O", 0.6066, 0.6074, 0.4274], ["O", 0.2592, 0.7241, 0.7097], ["O", 0.3327, 0.5885, 0.5079], ["O", 0.5543, 0.7864, 0.6695], ["O", 0.413, 0.912, 0.7293], ["O", 0.2698, 0.5123, 0.7578], ["O", 0.7174, 0.4772, 0.9561], ["O", 0.3628, 0.9006, 0.8136], ["Zn", 0.7331, 0.3987, 0.8023], ["O", 0.961, 0.6893, 0.67], ["O", 0.4879, 0.3874, 0.5741], ["O", 0.2531, 0.8025, 0.4598], ["O", 0.7837, 0.878, 0.5343], ["O", 0.5156, 0.6562, 0.7359], ["Zn", 0.9828, 0.7616, 0.7704], ["O", 0.2988, 0.5176, 0.8626], ["Zn", 0.8922, 0.1046, 0.6876], ["O", 0.6689, 0.5659, 0.6494], ["Zn", 0.8693, 0.7979, 0.6984], ["O", 0.4271, 0.4401, 0.4494], ["Y", 0.4648, 0.4653, 0.8439], ["O", 0.0702, 0.7, 0.9645], ["Zn", 0.1233, 0.7098, 0.478], ["O", 0.1225, 0.4551, 0.6836], ["O", 0.818, 0.6189, 0.8773], ["O", 0.1298, 0.049, 0.5985], ["Zn", 0.2567, 0.9298, 0.6466], ["O", 0.8747, 0.3277, 0.9896], ["O", 0.6508, 0.395, 0.8484], ["Zn", 0.8277, 0.5585, 0.7425], ["O", 0.7557, 0.7012, 0.7258], ["Zn", 0.7775, 0.7757, 0.857], ["O", 0.3228, 0.1692, 0.7791], ["O", 0.0938, 0.6282, 0.8815], ["Zn", 0.3362, 0.3007, 0.579], ["Zn", 0.2572, 0.5441, 0.7047], ["Zn", 0.9951, 0.1185, 0.5749], ["Zn", 0.2605, 0.6524, 0.8907], ["Zn", 0.4522, 0.064, 0.6235], ["O", 0.3602, 0.5053, 0.6649], ["O", 0.8523, 0.6941, 0.9555], ["Zn", 0.0666, 0.9885, 0.7105], ["Zn", 0.0141, 0.3639, 0.789], ["Zn", 0.3905, 0.3175, 0.4847], ["O", 0.8848, 0.0149, 0.6058], ["O", 0.5394, 0.5167, 0.9024], ["Y", 0.4922, 0.5576, 0.5411], ["O", 0.386, 0.3798, 0.9713], ["O", 0.2734, 0.0841, 0.8603], ["O", 0.7613, 0.5622, 0.7924], ["Zn", 0.4584, 0.6188, 0.9325], ["O", 0.513, 0.2906, 0.6536], ["O", 0.3667, 0.8453, 0.9799], ["O", 0.4912, 0.6353, 0.8134], ["O", 0.954, 0.2673, 0.5965], ["O", 0.1094, 0.9017, 0.6655], ["O", 0.319, 0.0778, 0.6601], ["Zn", 0.9715, 0.9755, 0.8448], ["O", 0.1289, 0.0775, 0.4266], ["Zn", 0.0858, 0.3101, 0.9292], ["O", 0.4409, 0.998, 0.44], ["Zn", 0.1216, 0.3005, 0.7039], ["O", 0.4587, 0.0426, 0.9213], ["Y", 0.2699, 0.001, 0.4622], ["O", 0.9862, 0.0944, 0.8927], ["O", 0.4538, 0.2918, 0.879], ["O", 0.0587, 0.1467, 0.6837], ["O", 0.6861, 0.1615, 0.5619], ["O", 0.2821, 0.3449, 0.5287], ["Y", 0.2818, 0.0016, 0.5594], ["O", 0.0957, 0.3149, 0.8753], ["O", 0.9166, 0.9789, 0.4488], ["O", 0.0451, 0.108, 0.8145], ["O", 0.0359, 0.5001, 0.8182], ["O", 0.7987, 0.2075, 0.4637], ["O", 0.4477, 0.3855, 0.7864], ["Zn", 0.6702, 0.9086, 0.6557], ["Zn", 0.1208, 0.1543, 0.8601], ["O", 0.3641, 0.9093, 0.6093], ["Y", 0.3446, 0.1011, 0.7196], ["O", 0.5193, 0.7445, 0.5108], ["Zn", 0.5391, 0.2264, 0.5572], ["Zn", 0.5409, 0.2457, 0.7715], ["Zn", 0.635, 0.8561, 0.5092], ["O", 0.7477, 0.0898, 0.9574], ["O", 0.9879, 0.7851, 0.5897], ["O", 0.1643, 0.0643, 0.5122], ["O", 0.8156, 0.8999, 0.8895], ["O", 0.6817, 0.319, 0.7607], ["Zn", 0.9929, 0.5413, 0.6952], ["O", 0.8657, 0.1345, 0.7432], ["Zn", 0.3621, 0.3391, 0.6651], ["Zn", 0.0853, 0.7657, 0.5467], ["Zn", 0.6015, 0.0974, 0.9348], ["Zn", 0.5795, 0.7011, 0.6223], ["Zn", 0.8506, 0.8532, 0.9349]]}, "structure_after_r2scan": {"lattice_angstrom": [[11.771, 0.0, 0.0], [0.0, 11.771, 0.0], [0.0, 0.0, 36.087]], "sites_fractional": [["Al", 0.0042, 0.012, 0.4104], ["In", 0.2229, 0.222, 0.407], ["Al", 0.0171, 0.5231, 0.4193], ["In", 0.2412, 0.7373, 0.402], ["Al", 0.5263, 0.0293, 0.4015], ["In", 0.7458, 0.2522, 0.4051], ["Al", 0.5627, 0.4613, 0.4261], ["In", 0.7246, 0.7242, 0.4057], ["As", 0.1053, 0.378, 0.3732], ["As", 0.3834, 0.1338, 0.3642], ["As", 0.1019, 0.8715, 0.3679], ["As", 0.3946, 0.6164, 0.3712], ["As", 0.61, 0.3747, 0.3647], ["As", 0.8922, 0.1302, 0.3671], ["As", 0.6114, 0.87, 0.3657], ["As", 0.8937, 0.6261, 0.371], ["Al", 0.0029, 0.2543, 0.3267], ["In", 0.2481, 0.9966, 0.3271], ["Al", 0.996, 0.747, 0.3258], ["In", 0.2506, 0.5007, 0.3296], ["Al", 0.4987, 0.2519, 0.3243], ["In", 0.752, 0.9999, 0.3275], ["Al", 0.4931, 0.7454, 0.3267], ["In", 0.7536, 0.5015, 0.3279], ["As", 0.1142, 0.125, 0.2854], ["As", 0.3858, 0.375, 0.2854], ["As", 0.1142, 0.625, 0.2854], ["As", 0.3858, 0.875, 0.2854], ["As", 0.6142, 0.125, 0.2854], ["As", 0.8858, 0.375, 0.2854], ["As", 0.6142, 0.625, 0.2854], ["As", 0.8858, 0.875, 0.2854], ["Al", 0.0, 0.0, 0.2446], ["In", 0.25, 0.25, 0.2446], ["Al", 0.0, 0.5, 0.2446], ["In", 0.25, 0.75, 0.2446], ["Al", 0.5, 0.0, 0.2446], ["In", 0.75, 0.25, 0.2446], ["Al", 0.5, 0.5, 0.2446], ["In", 0.75, 0.75, 0.2446], ["As", 0.1142, 0.375, 0.2039], ["As", 0.3858, 0.125, 0.2039], ["As", 0.1142, 0.875, 0.2039], ["As", 0.3858, 0.625, 0.2039], ["As", 0.6142, 0.375, 0.2039], ["As", 0.8858, 0.125, 0.2039], ["As", 0.6142, 0.875, 0.2039], ["As", 0.8858, 0.625, 0.2039], ["Al", 0.0, 0.25, 0.1631], ["In", 0.25, 0.0, 0.1631], ["Al", 0.0, 0.75, 0.1631], ["In", 0.25, 0.5, 0.1631], ["Al", 0.5, 0.25, 0.1631], ["In", 0.75, 0.0, 0.1631], ["Al", 0.5, 0.75, 0.1631], ["In", 0.75, 0.5, 0.1631], ["As", 0.1142, 0.125, 0.1223], ["As", 0.3858, 0.375, 0.1223], ["As", 0.1142, 0.625, 0.1223], ["As", 0.3858, 0.875, 0.1223], ["As", 0.6142, 0.125, 0.1223], ["As", 0.8858, 0.375, 0.1223], ["As", 0.6142, 0.625, 0.1223], ["As", 0.8858, 0.875, 0.1223], ["Al", 0.0111, 0.9904, 0.0832], ["In", 0.2519, 0.2489, 0.0796], ["Al", 0.0071, 0.4975, 0.081], ["In", 0.2527, 0.7454, 0.08], ["Al", 0.5005, 0.0025, 0.08], ["In", 0.7497, 0.2478, 0.0827], ["Al", 0.4944, 0.5047, 0.081], ["In", 0.7474, 0.7496, 0.0809], ["As", 0.1218, 0.3782, 0.0379], ["As", 0.3919, 0.1287, 0.0347], ["As", 0.109, 0.8637, 0.0393], ["As", 0.3767, 0.6133, 0.036], ["As", 0.6053, 0.3715, 0.0424], ["As", 0.9004, 0.1239, 0.0478], ["As", 0.6136, 0.8785, 0.0378], ["As", 0.8901, 0.6243, 0.0407], ["Al", 0.9924, 0.2507, 0.0031], ["In", 0.2561, 0.9836, 0.0015], ["Al", 0.9633, 0.752, 0.9904], ["In", 0.2464, 0.4747, 0.9831], ["Al", 0.4855, 0.2807, 0.9942], ["In", 0.7786, 0.9981, 0.0068], ["Al", 0.4811, 0.7597, 0.9998], ["In", 0.7743, 0.464, 0.0086], ["Y", 0.2713, 0.8269, 0.7615], ["O", 0.8084, 0.9349, 0.6855], ["Zn", 0.8178, 0.9572, 0.7423], ["Zn", 0.7647, 0.0371, 0.4497], ["O", 0.1463, 0.722, 0.7915], ["O", 0.9104, 0.7365, 0.8181], ["O", 0.1097, 0.4543, 0.9458], ["Zn", 0.0064, 0.4679, 0.502], ["O", 0.3054, 0.6098, 0.9437], ["O", 0.6468, 0.1025, 0.4166], ["Zn", 0.1378, 0.5615, 0.7753], ["O", 0.7425, 0.3465, 0.6119], ["O", 0.3541, 0.7868, 0.8845], ["O", 0.9301, 0.5228, 0.6098], ["O", 0.0608, 0.3196, 0.4861], ["Zn", 0.8391, 0.8499, 0.5829], ["O", 0.9278, 0.1019, 0.5274], ["Zn", 0.7695, 0.0445, 0.5318], ["Zn", 0.0691, 0.7256, 0.8418], ["Zn", 0.3349, 0.7521, 0.5901], ["Zn", 0.4671, 0.7688, 0.84], ["Zn", 0.8947, 0.5686, 0.8269], ["O", 0.5631, 0.699, 0.9637], ["O", 0.7409, 0.7674, 0.4627], ["Zn", 0.7825, 0.4216, 0.6568], ["Zn", 0.7095, 0.6407, 0.9561], ["O", 0.9024, 0.3676, 0.9085], ["Zn", 0.6406, 0.6406, 0.6951], ["Zn", 0.1779, 0.1365, 0.6396], ["O", 0.5371, 0.1173, 0.7273], ["O", 0.7063, 0.1676, 0.8924], ["O", 0.7377, 0.7717, 0.6172], ["O", 0.966, 0.8726, 0.7369], ["Zn", 0.8179, 0.0544, 0.8825], ["Zn", 0.4376, 0.535, 0.765], ["Zn", 0.3085, 0.5396, 0.4548], ["O", 0.4547, 0.6347, 0.5932], ["O", 0.2493, 0.8026, 0.5464], ["Zn", 0.1801, 0.2251, 0.5005], ["Zn", 0.3918, 0.1355, 0.8897], ["O", 0.2143, 0.9773, 0.9448], ["O", 0.771, 0.1978, 0.6754], ["Zn", 0.8728, 0.8184, 0.4865], ["Zn", 0.5623, 0.9581, 0.7389], ["O", 0.6523, 0.5314, 0.5116], ["Zn", 0.6699, 0.9685, 0.8171], ["Zn", 0.5796, 0.3606, 0.614], ["Zn", 0.8373, 0.6429, 0.6303], ["O", 0.8531, 0.4232, 0.7046], ["O", 0.3876, 0.9587, 0.5092], ["O", 0.8845, 0.2948, 0.8134], ["Zn", 0.7018, 0.4938, 0.8896], ["Y", 0.7678, 0.2759, 0.9416], ["O", 0.2943, 0.1983, 0.4592], ["Zn", 0.5058, 0.0474, 0.4852], ["Zn", 0.2191, 0.4948, 0.5352], ["Y", 0.9754, 0.5658, 0.924], ["O", 0.8269, 0.0216, 0.8266], ["Zn", 0.6231, 0.6519, 0.4772], ["O", 0.5603, 0.1056, 0.8169], ["Zn", 0.1, 0.3699, 0.6195], ["Zn", 0.3047, 0.5464, 0.6207], ["O", 0.0288, 0.8264, 0.4985], ["O", 0.0001, 0.5885, 0.7443], ["O", 0.2106, 0.689, 0.6245], ["O", 0.6143, 0.0409, 0.6388], ["O", 0.576, 0.2526, 0.956], ["Zn", 0.7782, 0.4656, 0.4844], ["O", 0.2443, 0.2795, 0.623], ["O", 0.6619, 0.0028, 0.4911], ["Zn", 0.4812, 0.3596, 0.9239], ["O", 0.1003, 0.8751, 0.8586], ["O", 0.673, 0.3817, 0.4484], ["Zn", 0.8942, 0.1364, 0.794], ["Zn", 0.6592, 0.2489, 0.4807], ["Zn", 0.228, 0.7367, 0.9695], ["Zn", 0.0668, 0.616, 0.6032], ["Zn", 0.3643, 0.782, 0.5044], ["Y", 0.6523, 0.6995, 0.7801], ["Zn", 0.605, 0.161, 0.68], ["O", 0.1987, 0.9882, 0.7436], ["Zn", 0.257, 0.8997, 0.8548], ["Zn", 0.1652, 0.1214, 0.7764], ["Y", 0.7674, 0.1514, 0.6144], ["Zn", 0.3043, 0.3249, 0.76], ["O", 0.1259, 0.2797, 0.7586], ["O", 0.4047, 0.1354, 0.5762], ["O", 0.9215, 0.5103, 0.4557], ["O", 0.1817, 0.49, 0.5885], ["O", 0.0524, 0.1898, 0.9632], ["Zn", 0.4291, 0.7478, 0.6995], ["Zn", 0.9196, 0.2472, 0.4986], ["Zn", 0.0798, 0.0543, 0.932], ["Zn", 0.9348, 0.3014, 0.8628], ["Zn", 0.8751, 0.3938, 0.5785], ["O", 0.907, 0.8911, 0.9831], ["Zn", 0.3976, 0.0561, 0.8146], ["O", 0.0926, 0.5987, 0.5195], ["Zn", 0.6045, 0.2224, 0.8549], ["Zn", 0.1363, 0.7259, 0.672], ["Zn", 0.149, 0.4582, 0.8582], ["O", 0.15, 0.5907, 0.4346], ["O", 0.6824, 0.8973, 0.7654], ["Zn", 0.0185, 0.9986, 0.497], ["Zn", 0.7923, 0.2686, 0.7247], ["O", 0.2959, 0.2637, 0.7078], ["O", 0.8686, 0.3922, 0.5249], ["O", 0.5178, 0.2123, 0.4995], ["Zn", 0.03, 0.9192, 0.6176], ["O", 0.6354, 0.8069, 0.8337], ["Zn", 0.3614, 0.9032, 0.926], ["O", 0.6073, 0.603, 0.4268], ["O", 0.2653, 0.708, 0.7082], ["O", 0.338, 0.58, 0.5063], ["O", 0.5594, 0.7705, 0.6678], ["O", 0.4181, 0.8965, 0.7276], ["O", 0.2742, 0.4975, 0.7538], ["O", 0.7315, 0.478, 0.9488], ["O", 0.3685, 0.8857, 0.812], ["Zn", 0.7352, 0.3836, 0.8032], ["O", 0.971, 0.6762, 0.6692], ["O", 0.4881, 0.375, 0.5707], ["O", 0.2572, 0.7967, 0.4586], ["O", 0.791, 0.8732, 0.5333], ["O", 0.5236, 0.6429, 0.7354], ["Zn", 0.9878, 0.7444, 0.769], ["O", 0.3005, 0.511, 0.8596], ["Zn", 0.8955, 0.0901, 0.6864], ["O", 0.6903, 0.563, 0.6506], ["Zn", 0.8787, 0.7835, 0.6975], ["O", 0.4304, 0.4335, 0.4481], ["Y", 0.4643, 0.4525, 0.8428], ["O", 0.0762, 0.6981, 0.9642], ["Zn", 0.1295, 0.7024, 0.4779], ["O", 0.1161, 0.4268, 0.6763], ["O", 0.8215, 0.6003, 0.8764], ["O", 0.1342, 0.0398, 0.5967], ["Zn", 0.2641, 0.9159, 0.6445], ["O", 0.8697, 0.3241, 0.9903], ["O", 0.6541, 0.3852, 0.8497], ["Zn", 0.8362, 0.5436, 0.7424], ["O", 0.7667, 0.69, 0.7269], ["Zn", 0.785, 0.7614, 0.8573], ["O", 0.3315, 0.1544, 0.7776], ["O", 0.0949, 0.6146, 0.8807], ["Zn", 0.3311, 0.292, 0.577], ["Zn", 0.2613, 0.5267, 0.7007], ["Zn", 0.0017, 0.1238, 0.576], ["Zn", 0.2618, 0.6397, 0.8909], ["Zn", 0.4564, 0.0587, 0.6224], ["O", 0.3695, 0.4887, 0.664], ["O", 0.8601, 0.6953, 0.954], ["Zn", 0.0736, 0.9739, 0.7094], ["Zn", 0.0215, 0.3479, 0.7893], ["Zn", 0.3932, 0.3098, 0.4827], ["O", 0.8901, 0.0086, 0.605], ["O", 0.5333, 0.5063, 0.9013], ["Y", 0.4939, 0.5468, 0.5396], ["O", 0.3874, 0.3671, 0.9701], ["O", 0.2799, 0.07, 0.8581], ["O", 0.7668, 0.5448, 0.7916], ["Zn", 0.463, 0.6073, 0.9344], ["O", 0.5146, 0.2649, 0.6507], ["O", 0.3629, 0.8334, 0.9788], ["O", 0.4957, 0.6215, 0.8122], ["O", 0.9761, 0.27, 0.5997], ["O", 0.1162, 0.8905, 0.6638], ["O", 0.3229, 0.0636, 0.6591], ["Zn", 0.9811, 0.9674, 0.8425], ["O", 0.1302, 0.0727, 0.4252], ["Zn", 0.0638, 0.3111, 0.9269], ["O", 0.4429, 0.9899, 0.4381], ["Zn", 0.1251, 0.2804, 0.7032], ["O", 0.4663, 0.0268, 0.9193], ["Y", 0.2722, 0.9965, 0.4606], ["O", 0.989, 0.087, 0.8893], ["O", 0.4537, 0.2783, 0.8776], ["O", 0.0611, 0.1296, 0.6827], ["O", 0.6868, 0.1516, 0.5616], ["O", 0.2846, 0.3371, 0.5266], ["Y", 0.2844, 0.9967, 0.5574], ["O", 0.105, 0.3028, 0.8726], ["O", 0.9181, 0.9717, 0.4486], ["O", 0.0518, 0.0981, 0.8125], ["O", 0.0414, 0.4875, 0.8159], ["O", 0.8028, 0.2005, 0.463], ["O", 0.4509, 0.3729, 0.785], ["Zn", 0.6759, 0.8919, 0.6534], ["Zn", 0.1305, 0.1453, 0.8581], ["O", 0.3723, 0.9052, 0.6065], ["Y", 0.3504, 0.0857, 0.7182], ["O", 0.5238, 0.7381, 0.512], ["Zn", 0.5375, 0.209, 0.5537], ["Zn", 0.5439, 0.2289, 0.7716], ["Zn", 0.6416, 0.8488, 0.5093], ["O", 0.7502, 0.0813, 0.9576], ["O", 0.9961, 0.7775, 0.5891], ["O", 0.1678, 0.0582, 0.5104], ["O", 0.8124, 0.8892, 0.8893], ["O", 0.6854, 0.3017, 0.7615], ["Zn", 0.9964, 0.524, 0.6924], ["O", 0.8685, 0.1181, 0.7418], ["Zn", 0.3637, 0.3224, 0.662], ["Zn", 0.0887, 0.7609, 0.5455], ["Zn", 0.6059, 0.0859, 0.9339], ["Zn", 0.5871, 0.6789, 0.6223], ["Zn", 0.8531, 0.8618, 0.9359]]}, "definitions": "The barrier for holes is the channel's valence edge less the insulator's, and that for electrons is the insulator's conduction edge less the channel's. By our own rule, the glass's valence edge passes over one filled level for every 20 anions, which in oxides usually puts it 0.2 to 0.7 eV under the highest, and with nitrogen can put it further. Its conduction edge passes over up to as many empty levels that are spread over fewer than ten atoms.", "run_times": ["r²SCAN and HSE06 on the channel's crystal in our DFT code (8 atoms): 322 s on 16 vCPUs (Intel Xeon).", "melt, quench and vibrations of the glass with PET-MAD, 6 runs (131 atoms): 2,338 to 2,551 s each on 4 vCPUs (AMD EPYC).", "r²SCAN relaxation of the glass in our DFT code, 6 runs (131 atoms): 335 to 768 s each on 16 vCPUs (Intel Xeon).", "levels of the glass in our DFT code, once with HSE06 and twice with dielectric-dependent PBE0, 6 runs (131 atoms): 613 to 1,417 s each on 16 vCPUs (AMD EPYC, Intel Xeon).", "melt and quench of the insulator on the channel with PET-MAD, 10 runs (295 atoms): 610 to 1,778 s each on 16 vCPUs (AMD EPYC, Intel Xeon).", "r²SCAN relaxation of the stack in our DFT code, 10 runs (295 atoms): 332 to 806 s each on 16 vCPUs (AMD EPYC, Intel Xeon)."]}